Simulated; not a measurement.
{"formula": "CrFe2", "space_group": "I4/mmm", "property": "optical response and colour of a metal", "method": {"name": "r²SCAN", "program": "dft", "known_error": "In our tests on 21 metals, its reflectance near 633 nm missed the measured one by 4 percentage points in the median, but by 19 to 28 in copper, TiN and AuAl₂, and in an earlier test by 38 in VN."}, "notes": ["The spectrum is that of independent particles, without local fields or spin–orbit coupling. The free electrons' damping isn't calculated, but taken as 0.1 eV. The transitions between bands are smeared by 0.1 eV, and their lifetimes, which would smooth peaks and dips, are left out.", "A reflectance is a flat surface's at normal incidence, and the colour is that of its mirror reflection in daylight. They and ε are means over polarisations. The film is free-standing and has that mean ε, and the sunlight is AM1.5G. The sphere is far smaller than the wavelength, and a value for a range is a mean over photon energy. The dip is the lowest clear local minimum from 390 to 750 nm, and its place is only rough.", "These are the figures of the magnetic order that is given, and can change much with that order. The plasma energy and colour can be far off if the moments are false.", "The lowest plasmon is taken as the first energy at which ε₁ rises through zero with an ε₂ under 2, or under 5 if that zero is sharp. The strongest peak of energy loss can lie far higher.", "The remaining notes are on the crystal's structure and ground state.", "r²SCAN puts the magnetic metals Cr, Fe and Co too low in energy beside many of their compounds, so one that has been made can seem unstable, most of all where that element is among its competing phases.", "r²SCAN can give a metal moments that are too large, or that the real one lacks, and can choose the wrong order."], "caution": "The crystal's structure or ground state is in some doubt; see the notes after the results.", "structure": {"cell": {"a": 2.887, "c": 8.466}, "sites": [["Cr", "2a", 0, 0, 0], ["Fe", "4e", 0, 0, 0.3333]], "relaxed_in": "r²SCAN", "starting_structure": "a calculated one from the Alexandria database"}, "values": {"unscreened_plasma_energy_of_free_electrons_eV": 4.04, "least_unscreened_plasma_energy_over_polarisations_eV": 3.59, "polarisation_of_plasmon_and_onset": "across c", "lowest_plasmon_eV": 7.06, "interband_onset_eV": null, "reflectance_percent": {"450 nm": 55, "550 nm": 53, "633 nm": 52, "650 nm": 52}, "permittivity_at_633_nm": {"ε1": 8.9, "ε2": 23}, "dip_in_reflectance": {"wavelength_nm": 630, "reflectance_percent": 52}, "interband_ε2": {"0.5 eV": 38, "0.75 eV": 45, "1 eV": 37, "1.25 eV": 32, "1.5 eV": 29, "2 eV": 23, "3 eV": 27, "5 eV": 7.5}, "colour_CIELAB": {"L*": 78, "a*": 0, "b*": -1, "C*": 1}, "sunlight_absorbed_by_an_opaque_piece_percent": 43, "daylight_through_a_10_nm_film_percent": 18, "width_of_hyperbolic_range_eV": 0.0, "absorption_of_a_small_sphere_in_water_um2_per_um3": {"400 to 700 nm": 8.6, "700 to 1350 nm": 4.3}, "mean_interband_ε2_from_800_to_2500_nm": 36}, "ground_state": {"method": "r²SCAN", "program": "dft", "energy_above_hull_meV_per_atom": 177, "magnetic_order": "ferrimagnetic", "kind_of_order_is_decided_in_this_method": false}, "notes_on_the_results": {"notes": ["The free electrons' plasma energy is 4.04 eV (4.2 across c and 3.6 along c). The plasmon is given for light polarised across c, where the crystal conducts best. That polarisation's ε₁ first rises through zero at 0.65 eV, but with an ε₂ of 40 that is too damped to count as a plasmon. The lowest zero that is sharp, or has little loss, is the plasmon at 7.06 eV. By axis, the lowest plasmons are: 7.06 eV (a zero at 0.65 eV is too damped) across c and none under 8 eV (a zero at 0.56 eV is too damped) along c.", "Up to 8 eV, the mean ε₂ of the transitions between bands has local peaks of 48 at 0.8 eV, 32 at 3.3 eV and 5.8 at 7.4 eV. For light polarised across c, the ε₂ of the transitions between bands is already over 1 at 0.3 eV, the lowest energy that is looked at, so no onset is given. A clear window, in which it stays under 1 just above the plasmon, is looked for only where the plasmon lies under 5 eV.", "At 633 nm, depending on the polarisation, it reflects 51% across c and 55% along c, a contrast of 4 points.", "The absorption of a small sphere of it in water has no strong, clear peak between 0.5 and 5 eV, but rises to 56 μm² per μm³ by 5 eV. The sphere's plasmon needs ε₁ near −3.5 and a small ε₂.", "From 1.49 eV to 1.78 eV, ε₁ is negative for one polarisation and positive for another, and that is the widest of several such stretches. But to count as hyperbolic it has to be larger in size than ε₂ in both, and no such range is 0.05 eV wide. Within that stretch it comes nearest at 1.64 eV, where ε is 9.7 + 24i across c and −3.2 + 31i along c.", "The remaining notes are on the crystal's structure and ground state.", "The magnetic order is undecided, since the lowest states are too close to rank with confidence."]}, "run_times": {"this_property": ["r²SCAN single point with independent-particle optics (3 atoms, 6,561 k-points, 54 bands, k·p interpolation between the k-points, spin-polarised): 2.3 min on 4 vCPUs (Intel Xeon)."]}}